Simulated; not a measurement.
{"formula": "MgPt9Sn2", "space_group": "P4/mmm", "property": "relaxed structure and formation energy", "method": {"name": "r²SCAN", "program": "our DFT code", "known_error": "On alloys and other crystals with few anions or none in our tests, it missed measured formation enthalpies by 0.05 eV per atom and volumes by 1.5% on average. Its competing phases and elements may have used any of our builds. Put on one zero, their energies agreed within 0.13 meV per atom in nine of ten, but about one magnetic run in fifty ended in another state."}, "notes": ["A learned potential took the relaxation's first steps, and DFT finished it. No distortion of lower symmetry was looked for, except any that an order of spins or orbitals brings, so the crystal may be unstable against one.", "The values with spin–orbit coupling rest on a further run, with no atom moved. All the others leave it out. In our tests on six compounds, our DFT code and VASP differed by 0.01 eV per atom on average in the coupling's effect on the formation energy.", "The hull is built from a list of measured and predicted phases of these elements, in the same method. Most of those were relaxed by a learned potential and then loosely by DFT, which in a few left the potential's cell as it was.", "In our tests the cohesive energies of 22 transition metals missed by 0.4 eV per atom on average, and a compound carries its elements' errors in proportion.", "The states at the Fermi level are averaged over about 0.1 eV.", "A label such as Pt1 counts that element's sites, in the structure's order.", "The formation energy is relative to hcp Mg, fcc Pt and grey Sn.", "Our list of phases has no other structure of this formula, so none was compared.", "r²SCAN puts grey tin, the reference for Sn, about 0.1 eV per atom too far below white tin, the metal (against the real difference in Mehl et al., arXiv:2010.07168). So a metal's formation energy can be about 0.1 eV too high for each Sn atom, as our fit to measured intermetallics also finds, with a wide scatter. That changes its energy above the hull only where elemental Sn is a competing phase."], "values": {"formation_energy_eV_per_atom": -0.477, "energy_above_hull_meV_per_atom": 0, "cohesive_energy_eV_per_atom": 5.42, "band_gap_eV": 0.0, "states_at_fermi_level_per_eV_per_atom": 0.59, "unenhanced_sommerfeld_coefficient_mJ_per_K2_per_mol_of_atoms": 1.38, "density_g_per_cm3": 17.56, "volume_Å3_per_atom": 15.9, "magnetic_order": "none", "formation_energy_with_spin_orbit_eV_per_atom": -0.442, "band_gap_with_spin_orbit_eV": 0.0, "states_at_fermi_level_with_spin_orbit_per_eV_per_atom": 0.49, "dimensions_of_bonding": 3, "is_polar": false, "nearest_neighbours_Å": {"Mg–Pt": 2.78, "Pt–Pt": 2.78, "Pt–Sn": 2.82}, "neighbours": {"Mg": "12 Pt (8 at 2.78 and 4 at 2.82 Å) [cuboctahedron]", "Pt1": "8 Pt at 2.78 Å and 4 Mg at 2.82 Å [cuboctahedron]", "Pt2": "8 Pt (4 at 2.82 and 4 at 2.83 Å) and 4 Sn at 2.87 Å [cuboctahedron]", "Pt3": "4 Sn at 2.82 Å and 8 Pt (4 at 2.83 and 4 at 2.86 Å) [cuboctahedron]", "Pt4": "2 Mg at 2.78 Å, 8 Pt (2 at 2.78, 4 at 2.82 and 2 at 2.86 Å) and 2 Sn at 2.82 Å [cuboctahedron]", "Sn": "12 Pt (8 at 2.82 and 4 at 2.87 Å) [cuboctahedron]"}, "shortest_distances_of_other_pairs_Å": {"Mg–Sn": 3.93, "Mg–Mg": 3.99, "Sn–Sn": 3.99}, "lowest_mixture_of_other_formulas": [{"formula": "MgPt12Sn3", "space_group": "P4/mmm", "share_of_atoms": 0.667, "formation_energy_eV_per_atom": -0.458, "structure_is_from": "Alexandria"}, {"formula": "MgPt6Sn", "space_group": "P4/mmm", "share_of_atoms": 0.333, "formation_energy_eV_per_atom": -0.516, "structure_is_from": "OQMD"}], "energy_above_that_mixture_meV_per_atom": 0}, "structure": {"cell": {"a": 3.989, "c": 11.994}, "sites": [["Mg", "1a", 0, 0, 0], ["Pt", "1c", 0.5, 0.5, 0], ["Pt", "2e", 0, 0.5, 0.5], ["Pt", "2h", 0.5, 0.5, 0.3321], ["Pt", "4i", 0, 0.5, 0.1609], ["Sn", "2g", 0, 0, 0.3274]], "relaxed_in": "r²SCAN", "before_relaxation": {"source": "a calculated one from the Alexandria database", "space_group": "P4/mmm", "cell": {"a": 4.025, "c": 12.08}, "sites": [["Mg", "1a", 0, 0, 0], ["Pt", "1c", 0.5, 0.5, 0], ["Pt", "2e", 0, 0.5, 0.5], ["Pt", "2h", 0.5, 0.5, 0.3321], ["Pt", "4i", 0, 0.5, 0.1606], ["Sn", "2g", 0, 0, 0.3273]]}}, "notes_on_the_results": {"notes": ["The relaxed crystal is itself among the listed phases, one from Alexandria.", "No lower state came from starting with parallel or opposed spins."]}, "run_times": {"relaxation_and_ground_state": ["The learned potential PET-MAD, first guess at the structure, which DFT may not use (12 atoms): 10 s on 4 vCPUs (AMD EPYC).", "Our DFT code, r²SCAN single point, 10 runs (12 atoms): from 11 s (50 k-points, spin-polarised) to 36 s (243 k-points, spin-polarised, light settings) on 4 vCPUs (AMD EPYC), summing to 3.5 min.", "Our DFT code, r²SCAN single point, 2 runs (spin-polarised, light settings): 13 s (12 atoms, 243 k-points) and 16 s (24 atoms, 98 k-points) on 16 vCPUs (AMD EPYC).", "Our DFT code, r²SCAN relaxation (12 atoms, 196 k-points, 5 steps): 13 s on 16 vCPUs (AMD EPYC).", "Our DFT code, r²SCAN single point with band energies (12 atoms, 256 k-points, bands at 126 k-points): 13 s on 16 vCPUs (AMD EPYC).", "Our DFT code, r²SCAN single point with density of states (12 atoms, 150 k-points, 1,200-point k-mesh for the density of states): 14 s on 16 vCPUs (AMD EPYC).", "Our DFT code, r²SCAN+SOC single point with density of states (12 atoms, 150 k-points, 1,200-point k-mesh for the density of states): 33 s on 16 vCPUs (AMD EPYC).", "Together these used 42 vCPU-minutes."]}}